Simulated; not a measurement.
{"formula": "LiAlSi2O6", "space_group": "C2/c", "property": "point defect", "of": {"defect": "Mg on Li's site"}, "method": {"name": "r²SCAN supercell at one k-point, searched from several starting structures in PBEsol, corrected for its size, and set against HSE06's band edges", "program": "VASP 6.6.1, with our DFT code for the band edges and the permittivity, and pydefect 0.10.1 for the correction"}, "notes": ["Charges from +1 to −1 were calculated, in a supercell of 80 atoms whose images lie 9.5 Å apart. There, at one mean-value k-point, away from Γ, VASP relaxed twelve defect structures with PBEsol, and then, with r²SCAN, the best at each charge that the defect held. A relaxation stops, often at its first step in the second functional, once it is predicted to gain under 4 meV more in the first or 8 meV in the second, and that gain is counted. One that runs out of steps may have up to 50 meV left. The size correction (after Kumagai and Oba) uses a static permittivity of 7.0 to 13.4 by axis.", "The remaining notes are on the crystal's structure and ground state.", "The gap in r²SCAN is typically 20 to 30% too narrow, by our tests."], "caution": "Some of these results are doubtful; see the notes after them.", "structure": {"cell": {"a": 9.495, "b": 8.388, "c": 5.221, "beta": 110.42}, "sites": [["Li", "4e", 0, 0.2284, 0.25], ["Al", "4e", 0, 0.5929, 0.25], ["Si", "8f", 0.2061, 0.0937, 0.7416], ["O", "8f", 0.1095, 0.4171, 0.1416], ["O", "8f", 0.1348, 0.2673, 0.6997], ["O", "8f", 0.1441, 0.0158, 0.4367]], "relaxed_in": "r²SCAN", "starting_structure": "a measured one from the Crystallography Open Database"}, "values": {"host_band_gap_eV": 7.54, "stable_charges": null, "transition_levels": [{"charges": "+1/0", "above_valence_band_eV": null, "below_conduction_band_eV": null}, {"charges": "0/-1", "above_valence_band_eV": null, "below_conduction_band_eV": null}], "formation_energy_with_fermi_level_at_valence_band_top_eV": {"+1": -4.14, "0": null, "-1": 9.04}, "formation_energy_with_fermi_level_in_mid_gap_eV": -0.37, "growth_for_these_energies": {"favours_the_defect": "most", "chemical_potentials_from_elements_at_0_K_eV": {"Mg": -1.75, "Li": -1.67}, "in_equilibrium_with": ["the phases into which the crystal would decompose, in its place", "elemental Si", "solid SiO₂ from the Materials Project", "solid LiAlSiO₄ from the Materials Project", "solid MgSiO₃ from the Materials Project", "solid Mg₂Al₄Si₅O₁₈ from the Materials Project"]}, "unpaired_electrons": {"+1": 0, "0": 1, "-1": 0}}, "ground_state": {"method": "r²SCAN", "program": "our DFT code", "energy_above_hull_meV_per_atom": 7, "magnetic_order": "none"}, "notes_on_the_results": {"notes": ["Aligned by the mean electrostatic potential, HSE06's valence-band top lies 0.88 eV below r²SCAN's, and its conduction-band bottom 0.20 eV above r²SCAN's, whose gap is 6.46 eV with the supercell's settings. Unless it is said below, a deep level stays put while those edges move, so its depth changes by that edge's shift.", "The charges' crossing (+1/−1) lies 6.59 eV above the valence-band top.", "At a charge of +1, it has 6 O at 2.10 to 2.17 Å, where Li had 6 O at 2.08 to 2.27 Å. At a charge of −1, it has 4 O at 2.11 to 2.17 Å, where Li had 6 O at 2.08 to 2.27 Å (of which 2 O are now 2.90 to 3.25 Å away), and 2 O atoms have moved 0.8 to 0.9 Å away from the defect's site. At a charge of 0 the defect has the localised electron. 27% of its orbital is on one Si, with 54% in all on four O nearby. The Si's 4 bonds to O, of 1.61 to 1.65 Å, lengthen by between 0.05 and 0.12 Å. The Si moves 0.30 Å relative to those neighbours.", "These energies put the crystal 7 meV per atom above its competing phases of other formulas, which is within the functional's error, so it is taken as level with them, which narrows the chemical potentials' range or fixes them.", "The following capture's numbers are only for information, and aren't settled, since the energy of one of its two charges isn't. At a charge of 0 the defect can capture a hole from the valence-band top, which frees 6.35 eV. The atoms then move, by 3.0 amu^½ Å in mass-weighted distance, and give 2.81 eV to phonons, so the emission peaks at 3.54 eV. Of that relaxation, 0.47 eV is the correction for the cell's size, mostly for the ions' polarisation beyond it. The motion and its forces are only those within the cell. By the forces that set off that motion, the phonons' mean energy is 72 meV, and so the Huang–Rhys factor is 39. That makes the band 1.06 eV wide at half its height in the cold, and 1.13 eV at 300 K. The two states' parabolas cross 1.1 eV up, which is the classical barrier to capture without light. Any error in HSE06's gap passes into these energies.", "At a charge of 0 the electron is loosely trapped. In our tests such ones came out up to 1.1 eV deeper than in HSE06, so that charge's energy and levels aren't settled.", "These numbers aren't settled, and are only for information. The charges that came out stable are +1, 0 and −1. With the Fermi level at the valence-band top, the formation energy came out at 2.21 eV at a charge of 0. A localised carrier's energy is from an orbital of the distorted cell without it, and moves with its band edge from r²SCAN to HSE06. Counted from the valence-band top, the runs put the level (+1/0) at 6.35 eV and the level (0/−1) at 6.84 eV.", "O₂ is taken as no richer than at 1000 K and 1 bar, and all else is at 0 K. With the Fermi level less than 4.14 eV above the valence-band top its energy is below zero, so it would form until it had pushed the Fermi level back.", "Only the nearest neighbours are listed, so longer bonds may be left out. HSE06 often makes so wide a gap too narrow, by a few tenths of an eV or, in the widest, by over 2 eV, so levels may lie further from one edge or both than is given, and one just inside the true gap may be missed. The edges' error also passes into the formation energies of charged states, and of those with a shallow or localised carrier."], "on_the_method": {"known_error": "Twenty donors' levels were 0.15 eV from measured ones on average, but the seven deeper than 0.1 eV were 0.4 off and the worst 1.4; formation energies were 0.5 eV off for Schottky and Frenkel pairs, nearly all in halides, and a like calculation of neutral oxygen vacancies was 0.8 eV off."}}, "run_times": {"this_property": ["Our DFT code, r²SCAN single point (20 atoms, 48 k-points): 7 s on 4 vCPUs (AMD EPYC).", "Our DFT code, HSE06 single point with band energies (20 atoms, 30 k-points, bands at 1 k-point): 32 s on 16 vCPUs (AMD EPYC).", "Our DFT code, r²SCAN single point with band energies (20 atoms, 96 k-points, bands at 4 k-points): 13 s on 4 vCPUs (AMD EPYC).", "Our DFT code, r²SCAN DFPT Γ-point phonons, permittivity and Born charges with their ground state (20 atoms, 48 k-points, further k-points of its own for the field's response): 26 s on 16 vCPUs (AMD EPYC).", "pydefect, finite-size charge corrections, 19 runs: 2 to 4 s each on 4 vCPUs (AMD EPYC), summing to 43 s.", "Its runs, timed or not, include those on the perfect crystal, and any on an element, but not those behind its hull of competing phases."]}}